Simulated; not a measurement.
{"formula": "RuP3O9", "space_group": "P-1", "property": "surface energy and band edges", "of": {"face": "(0 1 0)", "terminations": ["O, with O at 0.33 Å beneath it as cut", "O, with O at 0.85 Å, O at 1.07 Å and P at 1.15 Å beneath it as cut"]}, "method": {"name": "r²SCAN on a slab", "program": "our DFT code"}, "notes": ["The cut isn't flat, but goes round some atoms.", "The cut breaks 3.8 P–O (1.59 Å) and 1.9 Ru–O (2.03 Å) bonds per nm², for the two new faces together.", "The slab's two sides differ, so its energy and stress are their means, and any pair of numbers is in the order of the terminations.", "The slab is bare and stoichiometric. A learned potential (PET-OMat) chose its cut and starting positions, from which r²SCAN relaxed it, with its middle held.", "The remaining notes are on the crystal's structure and ground state.", "r²SCAN can choose the wrong magnetic order, or give one to a crystal that really has none."], "caution": "The crystal's structure or ground state is in some doubt; see the notes after the results.", "values": {"mean_surface_energy_J_per_m2": null, "ionisation_energy_eV": null, "electron_affinity_eV": null}, "structure": {"cell": {"a": 5.049, "b": 7.046, "c": 10.404, "alpha": 98.75, "beta": 92.12, "gamma": 91.81}, "sites": [["Ru", "1a", 0, 0, 0], ["Ru", "1g", 0, 0.5, 0.5], ["P", "2i", 0.2417, 0.3059, 0.2316], ["P", "2i", 0.473, 0.0498, 0.8214], ["P", "2i", 0.4982, 0.3372, 0.642], ["O", "2i", 0.0915, 0.2943, 0.3519], ["O", "2i", 0.0887, 0.2635, 0.1038], ["O", "2i", 0.1837, 0.077, 0.8447], ["O", "2i", 0.2048, 0.363, 0.6274], ["O", "2i", 0.3343, 0.8767, 0.0693], ["O", "2i", 0.339, 0.6623, 0.4744], ["O", "2i", 0.383, 0.5112, 0.2371], ["O", "2i", 0.4608, 0.859, 0.3052], ["O", "2i", 0.4888, 0.1709, 0.2319]], "relaxed_in": "r²SCAN", "starting_structure": "a calculated one from the Materials Project", "slab": {"atoms": 78, "thickness_A": 20.9, "surface_cell": {"a": 5.05, "b": 10.4, "gamma": 87.9}}}, "ground_state": {"method": "r²SCAN", "program": "our DFT code", "energy_above_hull_meV_per_atom": 0, "magnetic_order": "ferrimagnetic"}, "notes_on_the_results": {"notes": ["The slab, or the cell that it's set against, may not have kept the crystal's state of spins and orbitals, since the slab has under a quarter of that cell's gap. More than 3.5 Å below the face, neighbouring atoms move 0.5 Å against each other as the slab relaxes, so it may no longer be a piece of this crystal. So its figures are unreliable, and none is given as a value.", "The remaining notes are on the crystal's structure and ground state.", "Only estimates put some other structures of this formula higher, so one may still be lower. They rest on stored DFT results in VASP's r²SCAN and VASP's r²SCAN+rVV10, shifted by a fit to the scale of our DFT code's r²SCAN. Only the shift depends on structures that a learned potential relaxed.", "Its opposed Ru moments are equal, as in an antiferromagnet, and it counts as ferrimagnetic only because no symmetry relates their sites.", "Without a U, the gap in r²SCAN of a compound with moments on an open d shell can be several times too narrow.", "The ground state leaves out spin–orbit coupling, which is strong on Ru, and can change or remove the moments, and with them the order and any gap."], "on_the_method": {"known_error": "None applies, since it gives no value."}}, "run_times": {"this_property": ["The learned potential PET-OMat, first guess at the structure, which DFT may not use (26 atoms): 13 s on 4 vCPUs (AMD EPYC).", "The learned potential PET-OMat, screening and relaxations of candidate slabs, 4 runs: from 2.0 min (at most 96 atoms, 1 face) to 11 min (at most 96 atoms, 14 faces) on 16 vCPUs (AMD EPYC), summing to 24 min.", "Our DFT code, r²SCAN relaxation in a fixed cell, 12 runs (spin-polarised, cell with vacuum): from 76 s (52 atoms, 10 k-points, 7 steps) to 9.1 min (78 atoms, 32 k-points, 9 steps) on 16 vCPUs (AMD EPYC), summing to 55 min.", "Our DFT code, r²SCAN single point, 22 runs (spin-polarised): from 21 s (26 atoms, 84 k-points) to 15 min (78 atoms, 66 k-points, cell with vacuum) on 16 vCPUs (AMD EPYC), summing to 83 min.", "Our DFT code, r²SCAN single point with band energies, 5 runs (spin-polarised): from 10 s (26 atoms, 24 k-points, bands at 1 k-point) to 4.8 min (104 atoms, 12 k-points, bands at 17 k-points, cell with vacuum) on 16 vCPUs (AMD EPYC), summing to 12 min.", "Our DFT code, HSE06 single point with band energies (26 atoms, 24 k-points, bands at 5 k-points, spin-polarised): 83 s on 16 vCPUs (AMD EPYC).", "Our DFT code, HSE06 single point, 4 runs (spin-polarised, cell with vacuum): from 3.8 min (52 atoms, 8 k-points) to 12 min (78 atoms, 6 k-points) on 16 vCPUs (AMD EPYC), summing to 29 min.", "Together these used 55 vCPU-hours.", "These runs were for 5 cuts of its faces together."]}}